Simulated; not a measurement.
{"reaction": "Be(OMe)2 → BeH(OMe) + HCHO", "what": "β-Hydride elimination from OMe in dimethoxoberyllium, in the gas", "ligands": {"OMe": "methoxo"}, "about": "Each species is calculated as one uncharged molecule in vacuum, in its lowest form found, whatever its form in a real solid, liquid or vapour. Molecules are chosen to fill series, and some have never been made.", "series": ["β-Hydride elimination from OMe in M(OMe)2, in the gas", "β-Hydride elimination from X in BeX2, in the gas"], "method": {"program": "The DFT code, in Gaussian basis sets, with all electrons and scalar relativity (X2C).", "structures": "Shapes, conformers and spins were searched with the learned potential OrbMol-v2. The lowest few of each spin were then relaxed in PBE0-D3(BJ), which also gave the harmonic vibrations. That used x2c-TZVPPall on C and H, and the energies' basis on other atoms.", "energies": "Single points on those structures, each with a search for lower electronic states, in x2c-TZVPPall (quadruple zeta from K on) with added diffuse functions, and with no counterpoise correction. Open shells are unrestricted, and so is a singlet where that lowers it. Each species has the spin that is lowest in ωB97M-V, which is the main method. ωB97M(2) is a double hybrid.", "CCSD(T)": "On restricted Hartree–Fock orbitals, in x2c-TZVPPall, plus MP2's change on going to x2c-QZVPPall with added diffuse functions. Hf to Hg instead have cc-pwCVTZ-PP and cc-pwCVQZ-PP, with core potentials. The valence is correlated, with any shells just under it, and the rest is frozen. It isn't extrapolated to a complete basis.", "thermal_terms": "An ideal gas at 1 bar, of rigid rotors with PBE0-D3(BJ)'s unscaled harmonic vibrations. The entropy of modes under about 100 cm⁻¹ is damped by Grimme's formula. Only one conformer counts, so entropies and free energies of floppy molecules are rough. All the methods share these terms, and the spin–orbit shift.", "charges_and_bond_orders": "Intrinsic charges and spin populations come from the DFT code's own form of intrinsic atomic orbitals, and bond orders are Wiberg–Mayer indices in similar orbitals.", "spin_orbit_coupling": "Only degenerate radicals' first-order lowering is counted, from their PBE0 orbitals, or for a free atom from the DFT code's built-in PBE atom."}, "check_against_measurements": "This kind of step is unchecked, as the check had no such case. On 16 measured enthalpies of reductive elimination (of H2, CH4, SiH4 or a halogen, mostly from groups 13 and 14), ωB97M-V is off by a mean of 11 kJ/mol (3.7%), and passes the marks that were set beforehand.", "check_of_the_search": "Of 139 random reactions that were searched again, with 2.5 times the effort and other random starts, 0 of 263 species and 2 of 32 saddles came out over 4 kJ/mol lower. The largest fall in a barrier was 41 kJ/mol (13%). The reaction enthalpies moved by a mean of 0.1 kJ/mol (0.04%). That leaves out 1 whose repeat hadn't ended.", "products_less_reactants": {"enthalpy_at_298_K_kJ_per_mol": {"ωB97M-V": 216.2, "PBE0-D3(BJ)": 227.7, "r²SCAN-D4": 225.8, "ωB97M(2)": 212.4, "CCSD(T)": 219.2}, "agreement": "The 5 values agree on its sign. They span 15 kJ/mol, or 7% of ωB97M-V's.", "its_parts_kJ_per_mol": {"ωB97M-V electronic energy": 237.9, "spin–orbit shift": 0.0, "PBE0-D3(BJ) zero-point energy": -23.1, "heating to 298 K": 1.3}, "PBE0-D3(BJ)_entropy_at_298_K_J_per_mol_K": 119, "ωB97M-V_Gibbs_energy_at_1_bar_kJ_per_mol": {"298 K": 181, "500 K": 154, "700 K": 126}, "D3(BJ)_dispersion's_part_of_PBE0's_value_kJ_per_mol": 3.5}, "barrier": {"path": "One step, in the reactant's spin, in which a hydrogen moves from the ligand's β carbon to the centre, through a four-membered ring. No other mechanism was searched, and one may be faster.", "search": "It's the lowest found in 24 tries with the learned potential OrbMol-v2, refined in PBE0-D3(BJ). It was followed downhill to both sides in PBE0-D3(BJ) too.", "check_against_measurements": "This reaction counts as unchecked, as the check had too few cases like it. A check on 9 measured activation energies (of β-hydride elimination from alkyls of B, Al and Ga, and of the decay of SiH4, Si2H6 and GeH4) missed its marks, as only 5 gave a saddle in PBE0. With ωB97M-V added for such saddles, 9 of the same cases give one, and ωB97M-V is off by a mean of 10 kJ/mol (6.3%), and most on Si2H6, whose saddle lies under its products. Its changes between like molecules are 83% off, and too few are clear for a verdict.", "from_the_separate_reactants_to_the_saddle_without_tunnelling": {"enthalpy_at_298_K_kJ_per_mol": {"ωB97M-V": 218.3, "PBE0-D3(BJ)": 222.4, "r²SCAN-D4": 215.2, "ωB97M(2)": 217.3, "CCSD(T)": 223.5}, "agreement": "The 5 values agree on its sign. They span 8 kJ/mol, or 4% of ωB97M-V's.", "its_parts_kJ_per_mol": {"ωB97M-V electronic energy": 236.7, "spin–orbit shift": 0.0, "PBE0-D3(BJ) zero-point energy": -15.4, "heating to 298 K": -3.1}, "PBE0-D3(BJ)_entropy_at_298_K_J_per_mol_K": -25, "ωB97M-V_Gibbs_energy_at_1_bar_kJ_per_mol": {"298 K": 226, "500 K": 228, "700 K": 228}, "D3(BJ)_dispersion's_part_of_PBE0's_value_kJ_per_mol": -2.1}, "saddle_in_PBE0-D3(BJ)": {"imaginary_wavenumber_cm⁻¹": 423, "breaking": [{"bond": "C–H", "length_Å": 2.288, "order": 0.12}, {"bond": "Be–O", "length_Å": 1.746, "order": 0.13}], "forming": [{"bond": "Be–H", "length_Å": 1.391, "order": 0.45}], "moving_hydrogen's_intrinsic_charge_e": -0.6, "centre's_intrinsic_charge_e": 1.51, "atoms_Å": "Be 0.000 0.000 0.000; C -2.229 0.325 0.242; O -1.610 -0.661 -0.146; H -0.169 1.286 0.503; H -2.265 1.257 -0.330; H -2.849 0.269 1.149; C 1.080 -2.208 -0.751; O 1.087 -0.895 -0.299; H 1.614 -2.287 -1.705; H 0.068 -2.605 -0.902; H 1.591 -2.863 -0.035"}}, "rates": {"method": "Transition-state theory for this one path, with no tunnelling or recrossing. It's capped where the step or its reverse would outrun the collisions of hard spheres 5 Å across. It's the forward rate alone, in the high-pressure limit, so a small molecule at a reactor's pressure can be far slower, and a surface far faster. The rates aren't checked against measurements, and an error of 10 kJ/mol changes one 8-fold at 300 °C. The methods share their entropies, whose error can be tenfold too, and isn't in the spread.", "200 °C": {"log10_of_the_rate_per_s": {"ωB97M-V": -12.1, "PBE0-D3(BJ)": -12.6, "r²SCAN-D4": -11.8, "ωB97M(2)": -12.0, "CCSD(T)": -12.7}, "spread_across_methods_in_powers_of_ten": 0.9, "in_ωB97M-V": {"set_by": "the saddle", "ΔH_kJ_per_mol": 218, "log10_of_the_prefactor_of_exp(−ΔH/RT)_per_s": 12.0}}, "300 °C": {"log10_of_the_rate_per_s": {"ωB97M-V": -7.7, "PBE0-D3(BJ)": -8.1, "r²SCAN-D4": -7.4, "ωB97M(2)": -7.6, "CCSD(T)": -8.2}, "spread_across_methods_in_powers_of_ten": 0.8, "in_ωB97M-V": {"set_by": "the saddle", "ΔH_kJ_per_mol": 218, "log10_of_the_prefactor_of_exp(−ΔH/RT)_per_s": 12.2}}, "400 °C": {"log10_of_the_rate_per_s": {"ωB97M-V": -4.6, "PBE0-D3(BJ)": -4.9, "r²SCAN-D4": -4.3, "ωB97M(2)": -4.5, "CCSD(T)": -5.0}, "spread_across_methods_in_powers_of_ten": 0.6, "in_ωB97M-V": {"set_by": "the saddle", "ΔH_kJ_per_mol": 218, "log10_of_the_prefactor_of_exp(−ΔH/RT)_per_s": 12.4}}}, "species": [{"species": "Be(OMe)2", "name": "dimethoxoberyllium", "formula": "C2H6BeO2", "spin": "singlet", "starts_relaxed": {"by the learned potential": 32, "by DFT, until clearly higher": 1}, "in_PBE0-D3(BJ)": {"bonds_to_the_centre": [{"ligand": "OMe", "count": 2, "distances_Å": {"Be–O": 1.405}, "bond_order": 0.43, "relaxed_force_constant_N_per_m": 385, "ligand's_intrinsic_charge_e": -0.83}], "angles_degrees": {"O–Be–O": [177]}, "centre's_charge_e": {"intrinsic": 1.67, "Bader": 1.73}, "dipole_moment_D": 0.55, "highest_filled_level_eV": -7.72, "orbital_gap_eV": 7.44, "zero_point_energy_kJ_per_mol": 224.1, "entropy_at_298_K_J_per_mol_K": 366, "strongest_harmonic_infrared_bands_[cm⁻¹,km/mol]": [[332, 95], [348, 101], [1467, 317], [1631, 1017], [3004, 200]], "atoms_Å": "Be 0.000 0.000 0.000; C -1.630 2.030 0.720; O -0.706 1.002 0.687; H -1.373 2.743 1.510; H -1.668 2.578 -0.228; H -2.635 1.647 0.930; C 1.844 -1.725 -0.944; O 0.672 -1.048 -0.655; H 2.537 -1.101 -1.520; H 1.624 -2.617 -1.537; H 2.359 -2.047 -0.032"}}, {"species": "BeH(OMe)", "name": "hydrido(methoxo)beryllium", "formula": "CH4BeO", "spin": "singlet", "starts_relaxed": {"by the learned potential": 32, "by DFT, until clearly higher": 3}, "in_PBE0-D3(BJ)": {"bonds_to_the_centre": [{"ligand": "H", "count": 1, "distances_Å": {"Be–H": 1.334}, "bond_order": 0.67, "relaxed_force_constant_N_per_m": 243, "ligand's_intrinsic_charge_e": -0.55}, {"ligand": "OMe", "count": 1, "distances_Å": {"Be–O": 1.376}, "bond_order": 0.4, "relaxed_force_constant_N_per_m": 614, "ligand's_intrinsic_charge_e": -0.87}], "angles_degrees": {"H–Be–O": [180]}, "centre's_charge_e": {"intrinsic": 1.41, "Bader": 1.66}, "dipole_moment_D": 1.67, "highest_filled_level_eV": -8.52, "orbital_gap_eV": 8.37, "zero_point_energy_kJ_per_mol": 131.0, "entropy_at_298_K_J_per_mol_K": 266, "strongest_harmonic_infrared_bands_[cm⁻¹,km/mol]": [[552, 364], [1444, 288], [1517, 74], [2168, 261], [3018, 79]], "atoms_Å": "Be 0.000 0.000 0.000; H 0.564 0.926 0.778; C -1.161 -1.912 -1.606; O -0.580 -0.955 -0.802; H -0.403 -2.583 -2.020; H -1.876 -2.514 -1.038; H -1.695 -1.445 -2.440"}}, {"species": "HCHO", "name": "formaldehyde", "formula": "CH2O", "smiles": "C=O", "spin": "singlet"}], "run_times": ["search over shapes, conformers and spins, with the learned potential OrbMol-v2, 3 runs (4 to 11 atoms): 12 to 33 s each on 4 vCPUs (AMD EPYC, Intel Xeon).", "PBE0-D3(BJ) relaxations and vibrations, in the DFT code, 3 runs (4 to 11 atoms): 8 to 68 s each on 4 vCPUs (AMD EPYC).", "single points in four functionals, with PBE0's charges and bond orders, in the DFT code, 4 runs (4 to 11 atoms): 11 to 49 s each on 4 vCPUs (AMD EPYC).", "CCSD(T) in a triple-zeta basis, and MP2 in a quadruple-zeta one, in the DFT code, 2 runs (11 atoms): 30 s each on 8 vCPUs (AMD EPYC).", "CCSD(T) in a triple-zeta basis, and MP2 in a quadruple-zeta one, in the DFT code, 2 runs (4 to 7 atoms): 4 to 11 s each on 4 vCPUs (AMD EPYC).", "search for the saddle point, with the learned potential OrbMol-v2 (11 atoms): 200 s on 4 vCPUs (AMD EPYC).", "PBE0-D3(BJ) saddle search and vibrations, in the DFT code (11 atoms): 158 s on 4 vCPUs (AMD EPYC)."]}